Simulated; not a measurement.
{"formula": "RaMn2As2", "space_group": "I4/mmm", "property": "relaxed structure and formation energy", "method": {"name": "r²SCAN+rVV10", "program": "dft", "known_error": "On compounds with a large volume per atom in our tests, it missed measured formation enthalpies by 0.06 eV per atom and volumes by 1.7% on average."}, "notes": ["DFT took every step of the relaxation. No distortion of lower symmetry was looked for, except any that an order of spins or orbitals brings, so the crystal may be unstable against one.", "The values with spin–orbit coupling rest on a further run, with no atom moved and the spins started along c. All the others leave it out.", "The hull is built from a list of measured and predicted phases of these elements, in the same method. Most of those were relaxed by a learned potential and then loosely by DFT, which in a few left the potential's cell as it was.", "In our tests the cohesive energies of 22 transition metals missed by 0.4 eV per atom on average, and a compound carries its elements' errors in proportion.", "Our list of phases has no other structure of this formula, so none was compared.", "Nearly all the compounds of Ra from which the hull is built are copies of like elements' compounds, so a missing competing phase is likelier than usual.", "Radium has no stable isotope, so this crystal is radioactive.", "Without a U, the gap in r²SCAN+rVV10 of a compound with moments on an open d shell can be several times too narrow.", "r²SCAN+rVV10 can choose the wrong magnetic order, or give one to a crystal that really has none."], "structure": {"cell": {"a": 4.182, "c": 13.655}, "sites": [["Ra", "2a", 0, 0, 0], ["Mn", "4d", 0, 0.5, 0.25], ["As", "4e", 0, 0, 0.3568]], "relaxed_in": "r²SCAN+rVV10", "before_relaxation": {"source": "a guess, made by putting other elements into another crystal's structure, with its cell estimated from like compounds, by learned potentials and a fit to DFT's volumes", "space_group": "I4/mmm", "cell": {"a": 4.182, "c": 14.812}, "sites": [["Ra", "2a", 0, 0, 0], ["Mn", "4d", 0, 0.5, 0.25], ["As", "4e", 0, 0, 0.3618]]}}, "values": {"formation_energy_eV_per_atom": -0.954, "energy_above_hull_meV_per_atom": 0, "cohesive_energy_eV_per_atom": 3.9, "band_gap_eV": 0.68, "gap_is_direct": false, "least_direct_gap_eV": 0.85, "density_g_per_cm3": 6.75, "volume_Å3_per_atom": 23.88, "magnetic_order": "antiferromagnetic", "kind_of_order_is_decided_in_this_method": true, "net_moment_μB_per_formula_unit": 0.0, "formation_energy_with_spin_orbit_eV_per_atom": -0.954, "band_gap_with_spin_orbit_eV": 0.63, "dimensions_of_bonding": 3, "is_polar": false, "nearest_neighbours_Å": {"Mn–As": 2.55, "Ra–As": 3.55}, "neighbours": {"Ra": "8 As at 3.55 Å [RaAs₈ cube]", "Mn": "4 As at 2.55 Å and 4 Mn at 2.96 Å [MnAs₄ tetrahedron]", "As": "4 Mn at 2.55 Å and 4 Ra at 3.55 Å"}, "lowest_mixture_of_other_formulas": [{"formula": "RaMn3As3", "space_group": "P6_3/m", "share_of_atoms": 0.6, "formation_energy_eV_per_atom": -0.7, "structure_is_by_analogy": true}, {"formula": "Ra2MnAs2", "space_group": "Ibam", "share_of_atoms": 0.286, "formation_energy_eV_per_atom": -1.069, "structure_is_by_analogy": true}, {"formula": "Mn3As", "space_group": "Cmcm", "share_of_atoms": 0.114, "formation_energy_eV_per_atom": -0.295, "structure_is_from": "the Materials Project"}], "energy_above_that_mixture_meV_per_atom": -195}, "notes_on_the_results": {"notes": ["Through its 8 As, Ra shares faces with 4 Ra, edges with 4 Ra and 8 Mn, and corners with 16 Mn. Through its 4 As, Mn shares edges with 4 Ra and 4 Mn, and corners with 8 Ra and 4 Mn (Mn–As–Mn 110°).", "The formation energy is relative to bcc Ra, antiferromagnetic δ-Mn (lower in r²SCAN+rVV10 than its usual form) and grey As.", "The relaxed crystal is itself among the listed phases, one built by analogy with a form of BaMn₂As₂.", "The band gap is indirect, from a point near k = (0.04, 0.03, 0) to a point near k = (0, 0, 0.72). The least direct gap lies at a point near k = (0, 0, 0.69). Here k is in the reciprocal axes of the conventional cell."]}, "run_times": {"relaxation_and_ground_state": ["r²SCAN+rVV10 single point, 14 runs (spin-polarised): from 20 s (5 atoms, 64 k-points) to 65 s (5 atoms, 800 k-points) on 4 vCPUs, summing to 9.2 min.", "r²SCAN+rVV10 single point, 5 runs (10 atoms, spin-polarised, light settings): from 10 s (200 k-points) to 21 s (288 k-points) on 16 vCPUs, summing to 76 s.", "r²SCAN+rVV10 relaxation, 3 runs (spin-polarised): from 22 s (5 atoms, 288 k-points, 3 steps) to 98 s (10 atoms, 80 k-points, 5 steps) on 16 vCPUs, summing to 3.0 min.", "r²SCAN+rVV10 relaxation (5 atoms, 147 k-points, spin-polarised, 5 steps): 1.9 min on 4 vCPUs (AMD EPYC).", "r²SCAN+rVV10 single point with band energies (5 atoms, 400 k-points, bands at 111 k-points, spin-polarised): 33 s on 16 vCPUs (AMD EPYC).", "r²SCAN+rVV10 single point with band energies, 4 runs (5 atoms, spin-polarised): from 34 s (100 k-points, bands at 11 k-points) to 54 s (400 k-points, bands at 15 k-points) on 4 vCPUs, summing to 3.1 min.", "r²SCAN+rVV10+SOC single point with band energies (5 atoms, 100 k-points, bands at 11 k-points): 91 s on 4 vCPUs (AMD EPYC).", "Together these used 2.3 vCPU-hours."]}}